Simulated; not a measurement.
{"material": "Pd₂As on ZnO(0001)", "family": "contacts to zinc oxide and gallium oxide", "design": {"semiconductor": "ZnO", "face": "(0001)", "contact": "Pd2As"}, "name": "Pd₂As on ZnO(0001)", "semiconductor": "ZnO", "semiconductor_face": "(0001)", "contact": "Pd2As", "contact_structure": "relaxed from COD 9012381", "contact_space_group": "Cmc2_1", "spin": "none, so any magnetic order is left out", "terminating_element": null, "segregated_element": null, "method": "Periodic cells of alternating semiconductor and contact, each with two interfaces and its own orientation of the contact, which takes the strain. The learned potential PET-MAD chose each cell's endings and arrangement. Our DFT code then relaxed all but the semiconductor's middle in r²SCAN (PAW, 480 eV). A barrier joins r²SCAN's Fermi level to the bulk's HSE06 band edges through the electrostatic potential in that middle, with spin–orbit coupling in the valence edge. It is the named face's, and the interface energy is the mean of that face's and the opposite one's. The interface energy is against the bulk semiconductor and the strained contact, whose strain energy is the learned potential's, at the chemical potentials given, which are in the middle of any range that is left free, and against the pure element for any added atoms. That with no reservoir has each cell at the potentials that favour it least, of those that the two crystals allow. A relaxation has settled once its forces are under 0.12 eV/Å and the next step promises under 0.03 eV, or once they are under 0.35 eV/Å and two steps have gained under 0.03 eV.", "check_against_measurements": {"summary": "This method failed its comparison with measurements on such contacts. Against published electron barriers of 28 contacts on ZnO and β-Ga₂O₃, it was 0.57 eV off (root mean square), and 0.28 eV too low on average. The difference between two contacts was 0.75 eV off, which is worse than the 0.25 eV of predicting none, as it makes barriers vary with the metal far more than measured ones do. Compounds and interface energies are unchecked. That comparison came before the search was made to favour stoichiometric faces, and a rerun of most of its cases was still worse than predicting none. The calculated gaps of ZnO and β-Ga₂O₃ are only 2.50 and 4.19 eV, against a measured 3.35 (as quoted in Allen's thesis, University of Canterbury, 2008) and 4.88 (as quoted by Mock et al., Physical Review B 96, 245205, 2017), so hole barriers are probably too low. So these values are this method's, and aren't known to be a real contact's.", "properties": {}}, "notes": ["with one cell, the barrier is that of the arrangement found, and another search could give a different one", "on this polar face the barrier is rough, as the potential's slope in the semiconductor's middle is followed in a straight line to the face", "arsenic's chemical potential is against its layers as r²SCAN relaxed them, which lie much further apart than in grey arsenic", "every interface is clean and at 0 K; the search lets the outer 3 to 4 Å of each crystal mix, which for a reactive metal can take up most or all of the contact, as that may be only 11 Å thick", "the search is short and can miss the lowest arrangement, and the barriers have no image lowering or band bending", "the k-mesh is shifted to leave out the zone's centre, so states at a band's very edge aren't sampled; a negative barrier means that the Fermi level lies in the band, and its size is rough", "VASP supplied the band edges' small steps from the k-mesh to the true extrema, and the spin–orbit shift", "in choosing the cells, any more or less O than a stoichiometric face has was priced at whichever end of the semiconductor's range of chemical potentials favours it least", "the search could add or remove outer atoms, so the element that meets the contact needn't be the one that usually ends this face"], "caution": "Some of these results are doubtful; see the notes after them.", "electron_barrier_eV": -0.05, "hole_barrier_eV": 2.55, "hse06_band_gap_eV": 2.5, "interface_energy_J_per_m2": 1.14, "interface_energy_with_no_reservoir_J_per_m2": 1.22, "values_are": "means over the cells", "cells_without_a_result": 0, "barrier_standard_error_eV": 0.27, "barrier_standard_error_is": "from the 0.27 eV by which such a contact's cells usually scatter", "chemical_potentials_against_the_elements_eV": {"Zn": -1.64, "O": -1.64, "Pd": -0.28, "As": -0.57}, "cells": [{"contact_face": "(001)", "contact_strains_percent": [-0.2, -4.5], "area_angstrom2": 54.5, "formula": "As20O54Pd38Zn54", "electron_barrier_eV": -0.05, "hole_barrier_eV": 2.55, "interface_energy_J_per_m2": 1.14, "rough_electron_barrier_at_the_opposite_face_eV": 1.13, "k_mesh": [4, 4, 1], "largest_force_eV_per_angstrom": 0.09, "relaxation_settled": true, "thickest_mixed_layer_angstrom": 0.0, "contact_atoms": 58, "contact_atoms_over_3.6_angstrom_from_the_semiconductors": 46, "structure_from_the_learned_potential": {"lattice_angstrom": [[-6.478, 0.0, 0.0], [1.619, -8.415, 0.0], [1.612, 2.356, 40.676]], "species": ["Pd", "Pd", "As", "As", "As", "As", "Pd", "Pd", "Pd", "Pd", "Pd", "Pd", "O", "O", "O", "O", "O", "O", "Zn", "Zn", "Zn", "Zn", "Zn", "Zn", "O", "O", "O", "O", "O", "O", "Zn", "Zn", "Zn", "Zn", "Zn", "Zn", "O", "O", "O", "O", "O", "O", "Zn", "Zn", "Zn", "Zn", "Zn", "Zn", "O", "O", "O", "O", "O", "O", "Zn", "Zn", "Zn", "Zn", "Zn", "Zn", "O", "O", "O", "O", "O", "O", "Zn", "Zn", "Zn", "Zn", "Zn", "Zn", "O", "O", "O", "O", "O", "O", "Zn", "Zn", "Zn", "Zn", "Zn", "Zn", "O", "O", "O", "O", "O", "O", "Zn", "Zn", "Zn", "Zn", "Zn", "Zn", "O", "O", "O", "O", "O", "O", "Zn", "Zn", "Zn", "Zn", "Zn", "Zn", "O", "O", "O", "O", "O", "O", "Zn", "Zn", "Zn", "Zn", "Zn", "Zn", "As", "As", "As", "As", "Pd", "Pd", "Pd", "Pd", "Pd", "Pd", "Pd", "Pd", "As", "As", "As", "As", "Pd", "Pd", "Pd", "Pd", "Pd", "Pd", "Pd", "Pd", "As", "As", "As", "As", "Pd", "Pd", "Pd", "Pd", "Pd", "Pd", "Pd", "Pd", "As", "As", "As", "As", "Pd", "Pd", "Pd", "Pd", "Pd", "Pd"], "cartesian_positions_angstrom": [[-3.235, -1.345, -15.069], [0.007, -1.344, -15.068], [0.003, -7.91, -14.379], [-3.233, -7.907, -14.378], [0.006, -3.892, -13.981], [-3.236, -3.887, -13.979], [-1.614, -2.411, -12.944], [-4.858, -2.409, -12.942], [-0.021, -6.01, -12.847], [-3.208, -6.007, -12.846], [1.624, -8.405, -12.656], [-3.235, -0.005, -12.652], [0.0, -5.607, -10.737], [-3.234, -5.606, -10.735], [-4.857, -2.798, -10.778], [-1.618, -2.797, -10.779], [0.001, -0.006, -10.548], [-3.238, -0.008, -10.545], [0.001, -3.73, -10.192], [-3.237, -3.729, -10.192], [-4.855, -6.508, -10.107], [-1.616, -6.512, -10.101], [-4.858, -0.987, -10.051], [-1.617, -0.986, -10.051], [0.0, -3.737, -8.185], [-3.238, -3.736, -8.185], [-4.857, -6.53, -8.123], [-1.619, -6.531, -8.119], [-4.858, -0.946, -8.079], [-1.618, -0.946, -8.079], [1.619, -8.402, -7.503], [-1.619, -8.404, -7.502], [-4.859, -2.83, -7.517], [0.001, -5.591, -7.515], [-3.239, -5.591, -7.515], [-1.619, -2.83, -7.516], [-3.238, -5.604, -5.535], [-4.858, -2.81, -5.537], [0.0, -5.604, -5.535], [-1.619, -2.81, -5.536], [-1.619, -8.41, -5.52], [0.0, 0.004, -5.521], [-4.858, -6.541, -4.91], [-0.0, -3.739, -4.906], [-1.619, -6.541, -4.91], [-3.239, -3.739, -4.906], [-4.858, -0.938, -4.913], [-1.619, -0.938, -4.913], [-4.858, -6.545, -2.929], [0.0, -3.74, -2.929], [-1.619, -6.545, -2.929], [-3.239, -3.74, -2.929], [-4.858, -0.935, -2.929], [-1.619, -0.935, -2.929], [-3.239, -5.61, -2.296], [-4.858, -2.805, -2.296], [0.0, -5.61, -2.296], [-1.619, -2.805, -2.296], [-1.619, -8.415, -2.296], [0.0, 0.0, -2.296], [-3.239, -5.61, -0.316], [-4.858, -2.805, -0.316], [0.0, -5.61, -0.316], [-1.619, -2.805, -0.316], [-1.619, -8.415, -0.316], [0.0, 0.0, -0.316], [-4.858, -6.545, 0.316], [0.0, -3.74, 0.316], [-1.619, -6.545, 0.316], [-3.239, -3.74, 0.316], [-4.858, -0.935, 0.316], [-1.619, -0.935, 0.316], [-4.858, -6.545, 2.296], [0.0, -3.74, 2.296], [-1.619, -6.545, 2.296], [-3.239, -3.74, 2.296], [-4.858, -0.935, 2.296], [-1.619, -0.935, 2.296], [-3.239, -5.61, 2.929], [-4.858, -2.805, 2.929], [0.0, -5.61, 2.929], [-1.619, -2.805, 2.929], [-1.619, -8.415, 2.929], [0.0, 0.0, 2.929], [-3.24, -5.612, 4.915], [-4.859, -2.8, 4.914], [-0.001, -5.613, 4.914], [-1.62, -2.799, 4.914], [-1.621, -8.421, 4.921], [-0.001, -0.004, 4.922], [-4.86, -6.549, 5.522], [-0.002, -3.74, 5.506], [-1.621, -6.55, 5.518], [-3.24, -3.74, 5.507], [-4.861, -0.936, 5.539], [-1.62, -0.935, 5.541], [-0.002, -3.743, 7.491], [-3.239, -3.74, 7.493], [-1.621, -6.553, 7.51], [-4.86, -6.549, 7.516], [-4.862, -0.937, 7.544], [-1.619, -0.933, 7.545], [-3.238, -5.604, 8.096], [-0.006, -5.605, 8.099], [-4.862, -2.826, 8.108], [-1.619, -2.824, 8.108], [-1.624, -8.411, 8.127], [-4.858, -8.407, 8.135], [-3.233, -5.607, 10.076], [-0.017, -5.607, 10.079], [-4.864, -2.849, 10.091], [-1.618, -2.835, 10.092], [-1.63, -8.402, 10.151], [-4.858, -8.387, 10.164], [-1.625, -0.956, 10.693], [-4.866, -0.971, 10.706], [-1.626, -6.529, 10.743], [-4.863, -6.506, 10.735], [-3.237, -3.75, 10.794], [-0.007, -3.753, 10.813], [-4.86, -5.398, 12.988], [-1.616, -5.728, 13.127], [-4.818, -1.66, 13.11], [-1.641, -1.542, 13.114], [-3.117, -3.632, 13.428], [-0.111, -3.618, 13.46], [-3.272, -0.0, 14.369], [-6.438, -0.135, 14.435], [0.102, -6.139, 14.82], [-3.335, -6.111, 14.828], [-4.808, -2.226, 15.54], [-1.67, -2.183, 15.56], [-0.001, -4.013, 16.298], [-3.244, -4.055, 16.346], [-0.0, -8.052, 16.454], [-3.242, -8.03, 16.46], [-1.598, -6.048, 17.127], [-4.866, -6.054, 17.199], [0.008, -1.111, 17.688], [-3.25, -1.119, 17.712], [-1.61, -3.43, 18.161], [-4.876, -3.423, 18.163], [-0.014, -7.56, 18.993], [-3.222, -7.546, 18.992], [-1.62, -5.553, 19.643], [-4.863, -5.536, 19.67], [-1.622, -1.553, 19.882], [-4.865, -1.549, 19.883], [-0.002, -3.478, 20.54], [-3.239, -3.47, 20.534], [-3.244, -0.039, 21.22], [-0.0, -0.03, 21.213], [-0.011, -6.114, 21.469], [-3.235, -6.106, 21.468], [-1.618, -2.047, 22.458], [-4.867, -2.047, 22.459], [-0.003, -3.995, 23.066], [-3.24, -3.986, 23.066], [-0.006, -8.005, 23.206], [-3.246, -8.002, 23.206], [-1.621, -5.945, 23.784], [-4.857, -5.948, 23.781], [-0.001, -1.126, 24.712], [-3.242, -1.128, 24.704], [-1.616, -3.424, 24.996], [-4.857, -3.428, 24.996]]}, "structure_relaxed_in_r2scan": {"lattice_angstrom": [[-6.478, 0.0, 0.0], [1.619, -8.415, 0.0], [1.607, 2.366, 40.708]], "species": ["Pd", "Pd", "As", "As", "As", "As", "Pd", "Pd", "Pd", "Pd", "Pd", "Pd", "O", "O", "O", "O", "O", "O", "Zn", "Zn", "Zn", "Zn", "Zn", "Zn", "O", "O", "O", "O", "O", "O", "Zn", "Zn", "Zn", "Zn", "Zn", "Zn", "O", "O", "O", "O", "O", "O", "Zn", "Zn", "Zn", "Zn", "Zn", "Zn", "O", "O", "O", "O", "O", "O", "Zn", "Zn", "Zn", "Zn", "Zn", "Zn", "O", "O", "O", "O", "O", "O", "Zn", "Zn", "Zn", "Zn", "Zn", "Zn", "O", "O", "O", "O", "O", "O", "Zn", "Zn", "Zn", "Zn", "Zn", "Zn", "O", "O", "O", "O", "O", "O", "Zn", "Zn", "Zn", "Zn", "Zn", "Zn", "O", "O", "O", "O", "O", "O", "Zn", "Zn", "Zn", "Zn", "Zn", "Zn", "O", "O", "O", "O", "O", "O", "Zn", "Zn", "Zn", "Zn", "Zn", "Zn", "As", "As", "As", "As", "Pd", "Pd", "Pd", "Pd", "Pd", "Pd", "Pd", "Pd", "As", "As", "As", "As", "Pd", "Pd", "Pd", "Pd", "Pd", "Pd", "Pd", "Pd", "As", "As", "As", "As", "Pd", "Pd", "Pd", "Pd", "Pd", "Pd", "Pd", "Pd", "As", "As", "As", "As", "Pd", "Pd", "Pd", "Pd", "Pd", "Pd"], "cartesian_positions_angstrom": [[-3.232, -1.338, -15.076], [0.012, -1.339, -15.071], [0.005, -7.954, -14.392], [-3.233, -7.951, -14.39], [0.015, -3.934, -14.034], [-3.232, -3.93, -14.031], [-1.603, -2.474, -12.96], [-4.847, -2.466, -12.956], [-0.011, -6.026, -12.859], [-3.222, -6.023, -12.857], [1.629, -8.43, -12.638], [-3.228, -0.028, -12.637], [-0.002, -5.595, -10.747], [-3.239, -5.594, -10.745], [-4.86, -2.783, -10.759], [-1.62, -2.783, -10.761], [-0.003, 0.009, -10.527], [-3.241, 0.007, -10.526], [-0.002, -3.72, -10.192], [-3.239, -3.718, -10.191], [-4.859, -6.49, -10.11], [-1.62, -6.492, -10.107], [-4.861, -0.971, -10.044], [-1.621, -0.972, -10.045], [-0.001, -3.734, -8.18], [-3.239, -3.734, -8.179], [-4.859, -6.524, -8.119], [-1.62, -6.525, -8.116], [-4.859, -0.942, -8.066], [-1.62, -0.942, -8.066], [1.618, -8.397, -7.506], [-1.62, -8.398, -7.506], [-4.859, -2.826, -7.52], [-0.0, -5.588, -7.516], [-3.239, -5.588, -7.516], [-1.62, -2.826, -7.519], [-3.239, -5.603, -5.53], [-4.858, -2.811, -5.532], [-0.0, -5.603, -5.53], [-1.62, -2.811, -5.532], [-1.62, -8.408, -5.514], [-0.0, 0.007, -5.515], [-4.858, -6.538, -4.914], [-0.0, -3.737, -4.91], [-1.62, -6.538, -4.914], [-3.239, -3.736, -4.91], [-4.859, -0.936, -4.92], [-1.62, -0.936, -4.919], [-4.858, -6.545, -2.929], [0.0, -3.74, -2.929], [-1.619, -6.545, -2.929], [-3.239, -3.74, -2.929], [-4.858, -0.935, -2.929], [-1.619, -0.935, -2.929], [-3.239, -5.61, -2.296], [-4.858, -2.805, -2.296], [0.0, -5.61, -2.296], [-1.619, -2.805, -2.296], [-1.619, -8.415, -2.296], [0.0, 0.0, -2.296], [-3.239, -5.61, -0.316], [-4.858, -2.805, -0.316], [0.0, -5.61, -0.316], [-1.619, -2.805, -0.316], [-1.619, -8.415, -0.316], [0.0, 0.0, -0.316], [-4.858, -6.545, 0.316], [0.0, -3.74, 0.316], [-1.619, -6.545, 0.316], [-3.239, -3.74, 0.316], [-4.858, -0.935, 0.316], [-1.619, -0.935, 0.316], [-4.858, -6.545, 2.296], [0.0, -3.74, 2.296], [-1.619, -6.545, 2.296], [-3.239, -3.74, 2.296], [-4.858, -0.935, 2.296], [-1.619, -0.935, 2.296], [-3.239, -5.61, 2.929], [-4.858, -2.805, 2.929], [0.0, -5.61, 2.929], [-1.619, -2.805, 2.929], [-1.619, -8.415, 2.929], [0.0, 0.0, 2.929], [-3.24, -5.611, 4.906], [-4.859, -2.796, 4.906], [-0.001, -5.612, 4.906], [-1.621, -2.795, 4.906], [-1.62, -8.422, 4.914], [-0.002, -0.006, 4.914], [-4.86, -6.548, 5.524], [-0.002, -3.737, 5.508], [-1.621, -6.549, 5.519], [-3.24, -3.736, 5.511], [-4.86, -0.933, 5.547], [-1.62, -0.933, 5.549], [-0.003, -3.735, 7.479], [-3.24, -3.734, 7.482], [-1.622, -6.552, 7.495], [-4.861, -6.55, 7.501], [-4.862, -0.933, 7.537], [-1.62, -0.932, 7.54], [-3.238, -5.6, 8.1], [-0.006, -5.599, 8.103], [-4.862, -2.825, 8.126], [-1.62, -2.824, 8.128], [-1.624, -8.405, 8.146], [-4.859, -8.403, 8.15], [-3.236, -5.597, 10.061], [-0.012, -5.593, 10.064], [-4.865, -2.837, 10.092], [-1.619, -2.829, 10.098], [-1.627, -8.387, 10.152], [-4.858, -8.382, 10.163], [-1.625, -0.948, 10.715], [-4.862, -0.959, 10.728], [-1.623, -6.502, 10.754], [-4.864, -6.494, 10.737], [-3.241, -3.749, 10.812], [-0.005, -3.749, 10.841], [-4.869, -5.423, 12.984], [-1.616, -5.737, 13.121], [-4.806, -1.648, 13.118], [-1.652, -1.565, 13.126], [-3.11, -3.649, 13.439], [-0.121, -3.609, 13.482], [-3.27, 0.042, 14.342], [-6.452, -0.108, 14.345], [0.112, -6.157, 14.814], [-3.351, -6.14, 14.822], [-4.798, -2.19, 15.537], [-1.698, -2.146, 15.552], [0.004, -4.005, 16.328], [-3.243, -4.074, 16.368], [0.016, -8.064, 16.477], [-3.246, -8.051, 16.484], [-1.605, -6.095, 17.128], [-4.876, -6.065, 17.203], [0.005, -1.158, 17.664], [-3.244, -1.15, 17.714], [-1.617, -3.457, 18.155], [-4.873, -3.436, 18.16], [0.001, -7.611, 19.007], [-3.231, -7.599, 18.999], [-1.625, -5.581, 19.638], [-4.866, -5.55, 19.666], [-1.62, -1.567, 19.93], [-4.866, -1.559, 19.929], [-0.005, -3.455, 20.532], [-3.24, -3.448, 20.526], [-3.247, 0.017, 21.236], [0.001, 0.028, 21.237], [-0.006, -6.076, 21.453], [-3.231, -6.07, 21.45], [-1.622, -2.03, 22.498], [-4.875, -2.032, 22.502], [0.0, -3.992, 23.077], [-3.235, -3.98, 23.074], [-0.005, -7.988, 23.211], [-3.24, -7.99, 23.217], [-1.624, -5.947, 23.784], [-4.856, -5.951, 23.781], [0.003, -1.144, 24.747], [-3.235, -1.145, 24.737], [-1.615, -3.463, 25.023], [-4.855, -3.466, 25.019]]}}], "notes_on_the_results": {"notes": ["at electron barriers under 0.37 eV the Fermi level is inside r²SCAN's own conduction band, whose electrons may hold the barrier up", "the search could add or remove atoms at the chemical potentials given, as if from a reservoir, and the interface energy includes what that gained; had the two crystals been their only source, with pure elements left over, the same cells would give 1.22 J/m², or less if those elements reacted in turn"]}, "run_times": ["structure search with the learned potential PET-MAD (166 atoms): 913 s on 16 vCPUs (AMD EPYC).", "r²SCAN relaxation in our DFT code (166 atoms): 275 s on 16 vCPUs (Intel Xeon).", "r²SCAN single point in our DFT code (166 atoms): 1,459 s on 16 vCPUs (Intel Xeon)."]}